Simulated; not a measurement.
{"formula": "MnGe2F6", "space_group": "C2/c", "property": "electric field gradients and quadrupole couplings", "method": {"name": "r²SCAN+U+rVV10 (U = 1.7 eV on Mn)", "program": "dft", "known_error": "In our tests on 74 crystals, none a known magnet or with a U, 83 quadrupole couplings lay typically 10% from the measured ones, but small ones can be far off, and in four salts with nearly degenerate d orbitals Fe's Mössbauer splittings were mostly 1.6 to 3 times too large."}, "notes": ["The gradients are for atoms at rest. Vzz is the tensor's principal value of largest size. A coupling is the size of eQVzz/h, for the isotope's tabulated quadrupole moment Q (Stone, IAEA, INDC(NDS)-0833, 2021). A site's number counts its element's sites in the structure's order.", "The gradients are those of the magnetic state, whose order, uneven filling of the orbitals or slight distortion can give a site a gradient or an asymmetry that the structure's symmetry forbids. Where it makes a site's atoms differ, the largest is given. An NQR line leaves out the hyperfine field of that order, which would split it.", "The remaining notes are on the crystal's structure and ground state.", "In our tests on five chlorides and bromides, the gap in r²SCAN with a U was up to 1.5 eV too narrow. We have tested no fluoride, whose gap may be several eV too narrow.", "r²SCAN+U+rVV10 can choose the wrong magnetic order, or give one to a crystal that really has none."], "caution": "The crystal's structure or ground state is in some doubt; see the notes after the results.", "structure": {"cell": {"a": 10.604, "b": 8.839, "c": 8.256, "beta": 133.3}, "sites": [["Mn", "4e", 0, -0.0613, 0.25], ["Ge", "8f", 0.1833, 0.4144, 0.2997], ["F", "8f", 0.1113, 0.1303, 0.6283], ["F", "8f", 0.1904, 0.1217, 0.3971], ["F", "8f", 0.2673, 0.3886, 0.9139]], "relaxed_in": "r²SCAN+U+rVV10 (U = 1.7 eV on Mn)", "starting_structure": "a calculated one from the Alexandria database"}, "values": {"sites": {"Mn": {"Vzz_1e21_V_per_m2": 5.24, "asymmetry": 0.45, "Vzz_axis": "along b", "isotope": "55Mn", "quadrupole_coupling_size_MHz": 41.8, "highest_NQR_line_MHz": 12.1}, "Ge": {"Vzz_1e21_V_per_m2": -19.1, "asymmetry": 0.16, "isotope": "73Ge", "quadrupole_coupling_size_MHz": 90.5, "highest_NQR_line_MHz": 15.1}, "F1": {"Vzz_1e21_V_per_m2": 11.2, "asymmetry": 0.24}, "F2": {"Vzz_1e21_V_per_m2": 8.74, "asymmetry": 0.53}, "F3": {"Vzz_1e21_V_per_m2": 8.79, "asymmetry": 0.52}}}, "ground_state": {"method": "r²SCAN+U+rVV10", "program": "dft", "energy_above_hull_meV_per_atom": 113, "magnetic_order": "antiferromagnetic"}, "notes_on_the_results": {"notes": ["By Löwdin's projections, Mn's d orbitals hold 5.17 electrons, and dxy + dx²−y² − (dxz + dyz)/2 − dz² is +0.03, with z along the axis of Vzz. These counts move charge from anions to cations, so they compare only between sites with like neighbours, and to about 0.03 electron. A positive imbalance makes Vzz more positive, but uneven p orbitals, which aren't counted, often outweigh it.", "The remaining notes are on the crystal's structure and ground state.", "The crystal's relaxation moved far from the starting structure.", "Started from a learned potential's guess instead, DFT relaxes the crystal into another form, with space group C2/c and 17.07 Å³ per atom, which is 22 meV per atom lower.", "Another structure of this formula, one built by analogy with a form of MnGe₂O₆, in space group P2_1/c, lies 56 meV per atom below the crystal."]}, "run_times": {"this_property": ["r²SCAN+U+rVV10 single point with electric field gradients (18 atoms, 144 k-points, spin-polarised): 67 s on 16 vCPUs (AMD EPYC).", "r²SCAN+U+rVV10 single point (18 atoms, 144 k-points, spin-polarised): 69 s on 16 vCPUs (AMD EPYC).", "Together these used 36 vCPU-minutes."]}}